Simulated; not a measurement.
{"formula": "CaCuSeF", "space_group": "P4/nmm", "property": "refractive index and optical absorption", "method": {"name": "r²SCAN by independent particles, moved to HSE06's gap, without excitons, local fields, phonons or spin–orbit coupling", "program": "dft", "known_error": "In our tests on 54 crystals with direct gaps over 1.2 eV, it missed the refractive index measured below the gap by 3% on average, while Abbe numbers were about a quarter too high, and absorption near the edge was often only half the measured."}, "notes": ["The onsets share the error of HSE06's gap. In our tests on 80 compounds of Cu or Ag, HSE06 missed the measured gap by 0.35 eV on average, and was usually too narrow.", "The remaining notes are on the crystal's structure and ground state.", "r²SCAN puts Cu's and Ag's filled d levels too high, so such a compound's gap is typically 0.6 to 1.1 eV too narrow, and can close."], "structure": {"origin_choice": 2, "cell": {"a": 3.885, "c": 8.649}, "sites": [["Ca", "2c", 0.25, 0.25, 0.3487], ["Cu", "2a", 0.75, 0.25, 0], ["Se", "2c", 0.25, 0.25, 0.8177], ["F", "2b", 0.75, 0.25, 0.5]], "relaxed_in": "r²SCAN", "starting_structure": "a calculated one, made by putting other elements into a structure from the Materials Project or the Crystallography Open Database and relaxing it with the learned potential PET-OMat"}, "values": {"refractive_index_at_long_wavelengths": 2.37, "electronic_permittivity": 5.61, "refractive_index_at_589_nm": 2.52, "refractive_index_at_589_nm_by_polarisation": {"across c": 2.57, "along c": 2.41}, "birefringence_at_long_wavelengths": 0.102, "birefringence_at_589_nm": 0.159, "abbe_number": null, "onset_of_direct_absorption_at_1_per_μm_eV": 2.57, "onset_above_band_gap_eV": 0.05, "onset_of_direct_absorption_at_10_per_μm_eV": 3.55, "direct_absorption_at_589_nm_per_μm": 0, "efficiency_of_an_ideal_solar_cell_0.5_μm_thick_by_direct_absorption_percent": 10.6}, "ground_state": {"method": "r²SCAN", "program": "dft", "energy_above_hull_meV_per_atom": 11, "magnetic_order": "none"}, "notes_on_the_results": {"notes": ["Every transition is moved up by 0.70 eV, which makes the least direct gap 2.52 eV, as in HSE06. That is also its band gap.", "The transition across r²SCAN's least direct gap, at Γ, is allowed: its Kane energy 2|p|²/m is 2.2 eV, as a mean over polarisations (3.2 across c and 0.00 along c). That is summed over the 2 transitions within about 0.03 eV of the lowest.", "Some polarisation reaches 1 per μm at 2.55 eV, and at 3.58 eV all of them do, a spread of 1.04 eV. By axis, it is first reached at 2.55 eV across c and 3.58 eV along c.", "Up to 10 eV, the mean ε₂, smoothed, has 5 peaks, of which the lowest in energy and the most prominent are 8.3 at 4.8 eV, 7.8 at 5.4 eV, 9.8 at 7.6 eV and 7.3 at 8.7 eV.", "The mean index rises by 0.1865 from 656 to 486 nm, for an Abbe number of 8.2, which doesn't count, since the crystal absorbs at or near those wavelengths.", "Sunlight (AM1.5G) offers 5.9 mA/cm² above the band gap of 2.52 eV, of which a film 500 nm thick on a mirror, with no reflection at its front, absorbs 5.2. With only the radiative loss of a perfect absorber with that gap, a film's efficiency would be 10.6%."]}, "run_times": {"this_property": ["HSE06 single point (8 atoms, 72 k-points): 16 s on 16 vCPUs (Intel Xeon).", "r²SCAN single point with independent-particle optics, 2 runs (8 atoms, 128 k-points): 16 s (1 k-point for the optics, 23 empty bands) and 2.8 min (38 empty bands) on 4 vCPUs (AMD EPYC).", "Together these used 16 vCPU-minutes."]}}